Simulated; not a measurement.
{"formula": "La2Pd5Ga4", "space_group": "Fmmm", "property": "orbital make-up of the electronic states", "method": {"name": "r²SCAN, with Löwdin's projections of the states", "program": "our DFT code", "known_error": "In our tests on 61 crystals, our DFT code and VASP agreed within 0.05 eV on a centre and 1 point on a share nine times in ten, but another choice of orbitals often changes a share by 10 to 60% of itself, and typically moves a centre by 0.1 eV, or by 0.3 for an early metal's d and 0.7 for a metal's p."}, "notes": ["Our DFT code projects the states on free atoms' orbitals, made orthogonal by Löwdin's method, and our own script averages over energy, so counts and shares are approximate.", "A shell's centre is the mean energy of the middle 80% of its filled states, over all its element's atoms, and its marks are the means around their 10% and 90% points. Its count includes its share of the bonds, so a formally empty shell has one too.", "Energies are from the Fermi level, and states are counted down to −12 eV, or −17 for La 5d, Ga 4s and Ga 4p. A shell may have gaps between its marks, so its centre is a mean and needn't be a level. Weight in a distant band can pull a mark far out, and the centre too.", "Densities of states are of both spins, and are converged to about 5%, except beside narrow peaks and in dips. Those at the Fermi level are averaged over about 0.1 eV, so beside a steep edge they take in its tail.", "The rest of the states lies in shells that aren't named, such as most elements' outer s, or in no orbital, as between the atoms. Most metals' empty p shells aren't projected on, so their neighbours' counts and shares take in part of that weight.", "The d shell of La is wide enough to take in part of the neighbours' states, so its weight in the filled states and at the Fermi level can be too high.", "The f shell of La is empty in the free atom, so its count is mixed in from other states, and its weight in the filled states and at the Fermi level depends much on the projection."], "structure": {"cell": {"a": 5.704, "b": 9.757, "c": 15.333}, "sites": [["La", "8i", 0, 0, 0.3644], ["Pd", "4a", 0, 0, 0], ["Pd", "8e", 0.25, 0.25, 0], ["Pd", "8f", 0.25, 0.25, 0.25], ["Ga", "16m", 0, 0.1572, 0.1283]], "relaxed_in": "r²SCAN", "starting_structure": "a calculated one from the Alexandria database"}, "values": {"filled_shells": {"La 5d": {"electrons_per_atom": 1.9, "centre_eV": -2.71, "lower_mark_eV": -6.8, "upper_mark_eV": -0.2}, "La 4f": {"electrons_per_atom": 0.2, "centre_eV": -2.0, "lower_mark_eV": -4.8, "upper_mark_eV": -0.2}, "Pd 4d": {"electrons_per_atom": 9.2, "centre_eV": -3.58, "lower_mark_eV": -5.1, "upper_mark_eV": -2.2}, "Ga 4s": {"electrons_per_atom": 1.2, "centre_eV": -6.88, "lower_mark_eV": -8.6, "upper_mark_eV": -2.1}, "Ga 4p": {"electrons_per_atom": 2.1, "centre_eV": -3.06, "lower_mark_eV": -6.0, "upper_mark_eV": -0.5}}, "states_at_the_fermi_level_per_eV_per_atom": 0.59, "mean_states_per_eV_per_atom_in_ranges_from_the_fermi_level": {"−1.5 to 0 eV": 0.4, "−0.3 to 0 eV": 0.51, "0 to 0.3 eV": 0.7, "0 to 1.5 eV": 0.64}, "shares_at_the_fermi_level_percent": {"La 5d": 31, "Ga 4p": 31, "Pd 4d": 23, "La 4f": 3, "Ga 4s": 3, "the rest": 9}, "states_at_the_fermi_level_per_eV_per_atom_of_its_element": {"La 5d": 1.0, "La 4f": 0.1, "Pd 4d": 0.3, "Ga 4s": 0.048, "Ga 4p": 0.5}}, "ground_state": {"method": "r²SCAN", "program": "our DFT code", "energy_above_hull_meV_per_atom": 51, "magnetic_order": "none"}, "notes_on_the_results": {"notes": ["Within 1.5 eV of the Fermi level the density of states, per eV and atom and averaged over about 0.1 eV, is highest (0.84) at +0.70 eV. Within 1.5 eV of the Fermi level it is lowest (0.25) at −0.95 eV."]}, "run_times": {"this_property": ["Our DFT code, r²SCAN single point with density of states (11 atoms, 8×8×8 k-mesh, 14×14×14 k-mesh for the density of states): 55 s on 16 vCPUs (AMD EPYC)."]}}